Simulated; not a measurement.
{"formula": "Ca2PtRhO6", "space_group": "C2/m", "property": "relaxed structure and formation energy", "method": {"name": "r²SCAN", "program": "dft", "known_error": "On oxides and halides in our tests, it missed measured formation enthalpies by 0.07 eV per atom and volumes by 1% on average. Its competing phases and elements may have used any of our builds. Put on one zero, their energies agreed within 0.13 meV per atom in nine of ten, but about one magnetic run in fifty ended in another state."}, "notes": ["A learned potential took the relaxation's first steps, and DFT finished it. No distortion of lower symmetry was looked for, except any that an order of spins or orbitals brings, so the crystal may be unstable against one.", "The values with spin–orbit coupling rest on a further run, with no atom moved and the spins started along c. All the others leave it out.", "The hull is built from a list of measured and predicted phases of these elements, in the same method. Most of those were relaxed by a learned potential and then loosely by DFT, which in a few left the potential's cell as it was.", "In our tests the cohesive energies of 22 transition metals missed by 0.4 eV per atom on average, and a compound carries its elements' errors in proportion.", "A label such as O1 counts that element's sites, in the structure's order.", "The formation energy is relative to fcc Ca, fcc Pt, fcc Rh and O₂ molecules.", "Our list of phases has no other structure of this formula, so none was compared.", "Its gap is called direct or indirect in the zone of the magnetic cell, which is twice as large as the crystal's primitive cell and folds its bands.", "The magnetic orders were compared without spin–orbit coupling, which is strong on Rh, and can change which is lowest.", "r²SCAN can choose the wrong magnetic order, or give one to a crystal that really has none."], "caution": "Some of these results are doubtful; see the notes after them.", "values": {"formation_energy_eV_per_atom": -1.856, "energy_above_hull_meV_per_atom": 0, "cohesive_energy_eV_per_atom": 5.09, "band_gap_eV": 0.22, "gap_is_direct": false, "least_direct_gap_eV": 0.23, "density_g_per_cm3": 7.0, "volume_Å3_per_atom": 11.25, "magnetic_order": "antiferromagnetic", "kind_of_order_is_decided_in_this_method": true, "net_moment_μB_per_formula_unit": 0.0, "formation_energy_with_spin_orbit_eV_per_atom": -1.866, "band_gap_with_spin_orbit_eV": 0.23, "dimensions_of_bonding": 3, "is_polar": false, "nearest_neighbours_Å": {"Rh–O": 1.95, "Pt–O": 2.0, "Ca–O": 2.32}, "neighbours": {"Ca": "8 O at 2.32 to 2.51 Å [1 more O at 3.22 Å]", "Pt": "6 O (2 at 2.00 and 4 at 2.04 Å) [PtO₆ octahedron, angles 80 to 100°]", "Rh": "6 O (2 at 1.95 and 4 at 2.04 Å) [RhO₆ octahedron, angles 80 to 100°]", "O1": "1 Rh at 1.95 Å, 1 Pt at 2.00 Å (Rh–O–Pt 134°) and 2 Ca at 2.32 Å", "O2": "2 Pt at 2.04 Å (100° apart) and 3 Ca (2 at 2.49 and 1 at 2.51 Å)", "O3": "2 Rh at 2.04 Å (100° apart) and 3 Ca (2 at 2.42 and 1 at 2.46 Å)"}, "shortest_distances_of_other_pairs_Å": {"Ca–Rh": 3.04, "Ca–Pt": 3.08, "Ca–Ca": 3.13, "Pt–Pt": 3.13, "Rh–Rh": 3.13, "Pt–Rh": 3.64}, "lowest_mixture_of_other_formulas": [{"formula": "CaPtO3", "space_group": "Cmcm", "share_of_atoms": 0.5, "formation_energy_eV_per_atom": -1.793, "structure_is_from": "the Materials Project"}, {"formula": "CaRhO3", "space_group": "Cmcm", "share_of_atoms": 0.5, "formation_energy_eV_per_atom": -1.919, "structure_is_from": "the Materials Project"}], "energy_above_that_mixture_meV_per_atom": 0}, "structure": {"cell": {"a": 9.874, "b": 3.126, "c": 7.289, "beta": 90.42}, "sites": [["Ca", "4i", 0.2489, 0, 0.2572], ["Pt", "2a", 0, 0, 0], ["Rh", "2c", 0, 0, 0.5], ["O", "4i", 0.0776, 0, 0.7475], ["O", "4i", 0.3703, 0, 0.9554], ["O", "4i", 0.3727, 0, 0.5513]], "relaxed_in": "r²SCAN", "before_relaxation": {"source": "a calculated one, made by putting other elements into a structure from the Materials Project or the Crystallography Open Database and relaxing it with the learned potential PET-OMat", "space_group": "C2/m", "cell": {"a": 9.913, "b": 3.167, "c": 7.377, "beta": 90.18}, "sites": [["Ca", "4i", 0.251, 0, 0.2572], ["Pt", "2a", 0, 0, 0], ["Rh", "2c", 0, 0, 0.5], ["O", "4i", 0.0795, 0, 0.7483], ["O", "4i", 0.3715, 0, 0.9529], ["O", "4i", 0.3745, 0, 0.5522]]}}, "notes_on_the_results": {"notes": ["Through its 8 O, Ca shares faces with 2 Ca, edges with 4 Ca, 3 Pt and 3 Rh, and corners with 2 Pt and 2 Rh. Through its 6 O, Pt shares edges with 6 Ca and 2 Pt, and corners with 4 Ca and 2 Rh. Through its 6 O, Rh shares edges with 6 Ca and 2 Rh, and corners with 4 Ca and 2 Pt.", "Spin–orbit coupling changes the gap by at most a third, and on average narrows the direct gaps by under a third of the least one, so the bands are taken not to be inverted by it.", "Without a U, the gap in r²SCAN of a compound with moments on an open d shell can be several times too narrow."]}, "run_times": {"relaxation_and_ground_state": ["r²SCAN single point, 3 runs (spin-polarised): from 3 s (10 atoms, 96 k-points) to 3 s (40 atoms, 48 k-points, light settings) on one H100 GPU, summing to 10 s.", "r²SCAN single point, 8 runs (light settings): from 6 s (10 atoms, 160 k-points, spin-polarised) to 30 s (20 atoms, 96 k-points, spin-polarised) on 4 vCPUs, summing to 2.1 min.", "r²SCAN single point, 6 runs (spin-polarised): from 8 s (20 atoms, 80 k-points, light settings) to 22 s (20 atoms, 432 k-points) on 16 vCPUs, summing to 90 s.", "r²SCAN relaxation (10 atoms, 400 k-points, spin-polarised, 5 steps): 27 s on 4 vCPUs (AMD EPYC 9R45).", "r²SCAN relaxation (20 atoms, 80 k-points, spin-polarised, 4 steps): 11 s on 16 vCPUs (AMD EPYC).", "r²SCAN single point with band energies (20 atoms, 432 k-points, bands at 178 k-points, spin-polarised): 4 s on one H100 GPU.", "r²SCAN single point with band energies, 2 runs (20 atoms, spin-polarised): 33 s (54 k-points, bands at 11 k-points) and 68 s (432 k-points, bands at 46 k-points) on 4 vCPUs.", "r²SCAN+SOC single point with band energies (20 atoms, 54 k-points, bands at 11 k-points): 3.4 min on 4 vCPUs (AMD EPYC 9R45).", "r²SCAN+SOC single point with band energies (20 atoms, 54 k-points, with a search for the band edges over many further k-points): 32 s on one H100 GPU.", "Together these used 58 vCPU-minutes and 46 s of an H100."]}}